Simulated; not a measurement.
{"material": "amorphous Ba₀.₆Al₀.₄O₁.₂ on InGaAs₂", "family": "amorphous insulators on silicon, germanium and other cubic channels", "design": {"channel": "InGaAs2", "host": "Ba", "guest": "Al", "share": 0.4, "nitrogen": 0}, "what": "one cell of amorphous Ba₀.₆Al₀.₄O₁.₂", "formula": "Al18Ba27O54", "method": "Quenched from the melt with the learned potential PET-MAD, which also gave the vibrations, and relaxed with its cell in r²SCAN (our DFT code). The gap with vibrations is from one snapshot, so its difference from the gap at rest is noisy. A gap is at Γ. It passes over one filled level for every 20 anions, and up to as many empty ones that are spread over fewer than ten atoms. Our DFT code is version 0.2.0, and VASP is version 6.6.1, in our patched build r10. PET-MAD gives forces in two ways, as the gradient of its energy and by a quicker direct prediction, which needn't agree with it. This cell was quenched with the gradient, and the glasses in the method's own check against measurements with the direct forces. The optical permittivity is from r²SCAN in VASP.", "check_against_measurements": {"summary": "This method failed its check, against internal photoemission from one group on 12 channels and photoemission from seven groups on silicon. Between channels, a change in the insulator's conduction edge over the channel's valence edge was 0.68 eV off (root mean square), where 0.5 was allowed and predicting no change gives 0.70. A change of insulator was 0.69 eV off for electrons, against 0.64, and 0.87 for holes, against 0.92. Without silica, both were about twice as far off as predicting no change. Against internal photoemission, the conduction edges of insulators other than silica lay 0.5 eV too low on silicon, on average, and 0.5 eV too high on germanium. Barriers for holes were 0.7 eV too high on average, and Al₂O₃'s and HfO₂'s on silicon 0.9 to 2.3 eV too high. Nine of the alloy channels weren't compared, SiGe among them. The channel's gap, which the barrier for electrons subtracts, is unchecked, as are the density, the permittivity and the bonds.", "properties": {}}, "caveats": ["By our own rule, a cell is partly crystallised if its cations' strongest Bragg peak is over half a perfect crystal's. Glassy ones have 0.15 to 0.4 of it, and some lie between.", "The hybrid's gaps of these glasses can miss those of real films by about 2 eV either way. Silica's is 9.9 eV against a measured 8.9 (Afanas'ev and Stesmans, 2000)."], "quench_ps": 13.8, "partly_crystallised": false, "density_g_cm3": 4.552, "optical_permittivity_zz": 3.09, "gap_ev": {"r2scan": 3.294, "hse06": 4.235, "dielectric_dependent_pbe0": 5.584, "dielectric_dependent_pbe0_with_vibrations": 5.293}, "cations": {"Al": {"anions_around": 4.0, "median_bond_angstrom": 1.769}, "Ba": {"anions_around": 5.593, "median_bond_angstrom": 2.704}}, "largest_force_left_ev_angstrom": 0.043, "structure_from_learned_potential": {"lattice_angstrom": [[12.344, 0.0, 0.0], [0.0, 12.344, 0.0], [0.0, 0.0, 12.344]], "sites_fractional": [["Ba", 0.2822, 0.333, 0.784], ["Ba", 0.2637, 0.2032, 0.0691], ["O", 0.9381, 0.9709, 0.1196], ["Al", 0.879, 0.3006, 0.3267], ["Al", 0.4564, 0.1354, 0.9136], ["O", 0.835, 0.3385, 0.6127], ["Ba", 0.1516, 0.0444, 0.7655], ["Al", 0.0743, 0.3627, 0.2762], ["O", 0.3657, 0.0265, 0.4906], ["O", 0.9658, 0.7572, 0.7604], ["Ba", 0.7711, 0.1453, 0.7823], ["O", 0.9232, 0.0034, 0.6097], ["Ba", 0.0887, 0.7002, 0.2971], ["Al", 0.272, 0.9278, 0.2352], ["O", 0.5083, 0.1714, 0.2059], ["O", 0.044, 0.5519, 0.6383], ["O", 0.8917, 0.7102, 0.3888], ["Ba", 0.8217, 0.8, 0.1805], ["O", 0.1951, 0.0134, 0.1513], ["O", 0.5717, 0.1121, 0.8347], ["Al", 0.0544, 0.6405, 0.7572], ["Ba", 0.4833, 0.0323, 0.661], ["Ba", 0.378, 0.6842, 0.8156], ["O", 0.3275, 0.5798, 0.1399], ["O", 0.8361, 0.8394, 0.952], ["O", 0.277, 0.406, 0.9878], ["O", 0.1599, 0.116, 0.4383], ["O", 0.4031, 0.9812, 0.2478], ["Al", 0.4937, 0.0387, 0.1525], ["O", 0.6437, 0.3449, 0.1085], ["Ba", 0.6016, 0.3885, 0.8732], ["O", 0.4618, 0.66, 0.39], ["Al", 0.8848, 0.9753, 0.9909], ["O", 0.1841, 0.9309, 0.5935], ["Al", 0.7615, 0.7492, 0.4364], ["Ba", 0.3126, 0.5091, 0.3399], ["Ba", 0.8071, 0.2389, 0.0721], ["Ba", 0.6483, 0.7317, 0.6956], ["O", 0.4261, 0.3814, 0.1757], ["Al", 0.1838, 0.5777, 0.5996], ["O", 0.3342, 0.1374, 0.8388], ["O", 0.7821, 0.8299, 0.5508], ["Ba", 0.8437, 0.6292, 0.962], ["Ba", 0.9597, 0.3788, 0.7727], ["Al", 0.3795, 0.466, 0.0667], ["Ba", 0.3433, 0.186, 0.359], ["O", 0.0163, 0.5607, 0.8662], ["O", 0.2909, 0.4798, 0.6035], ["O", 0.444, 0.0403, 0.0198], ["O", 0.6823, 0.632, 0.4774], ["O", 0.6145, 0.9645, 0.1573], ["O", 0.2075, 0.9052, 0.3635], ["O", 0.6962, 0.8295, 0.3417], ["O", 0.8432, 0.1664, 0.3518], ["O", 0.1118, 0.498, 0.2624], ["O", 0.4902, 0.5203, 0.9947], ["Ba", 0.1103, 0.8567, 0.0272], ["Al", 0.8928, 0.8666, 0.818], ["O", 0.1018, 0.2326, 0.7337], ["O", 0.2795, 0.797, 0.1773], ["Ba", 0.3475, 0.7874, 0.5325], ["O", 0.1825, 0.2745, 0.2492], ["O", 0.9785, 0.9687, 0.8773], ["O", 0.4882, 0.6053, 0.6165], ["Ba", 0.6313, 0.488, 0.2477], ["Ba", 0.0003, 0.1891, 0.5489], ["Ba", 0.0139, 0.8236, 0.5545], ["O", 0.7747, 0.9134, 0.7518], ["Ba", 0.5196, 0.7904, 0.241], ["Ba", 0.6856, 0.0347, 0.351], ["O", 0.2413, 0.7064, 0.9695], ["O", 0.8003, 0.3242, 0.8892], ["O", 0.7827, 0.0654, 0.9665], ["O", 0.6626, 0.6512, 0.1163], ["O", 0.6376, 0.6539, 0.8859], ["O", 0.69, 0.0554, 0.5767], ["O", 0.7724, 0.3882, 0.3573], ["Al", 0.2262, 0.9979, 0.476], ["Al", 0.5182, 0.2847, 0.1199], ["O", 0.1927, 0.6468, 0.4772], ["O", 0.191, 0.6701, 0.7138], ["Ba", 0.896, 0.5091, 0.4871], ["O", 0.9933, 0.7009, 0.1084], ["Al", 0.5443, 0.5946, 0.4824], ["O", 0.4679, 0.2584, 0.9881], ["Al", 0.7891, 0.9578, 0.6128], ["Al", 0.4358, 0.469, 0.6049], ["Ba", 0.1225, 0.5375, 0.0458], ["Al", 0.3308, 0.7089, 0.0777], ["O", 0.4741, 0.8376, 0.7109], ["O", 0.4642, 0.7402, 0.0307], ["O", 0.478, 0.3749, 0.6986], ["O", 0.506, 0.4523, 0.4742], ["Al", 0.5679, 0.6405, 0.0091], ["Ba", 0.6749, 0.2943, 0.5244], ["O", 0.9985, 0.3435, 0.4003], ["Ba", 0.0409, 0.09, 0.2652], ["Ba", 0.6187, 0.9231, 0.9444], ["O", 0.9569, 0.312, 0.2026]]}, "structure_after_r2scan": {"lattice_angstrom": [[11.615, -0.313, 0.087], [-0.313, 12.398, -0.081], [0.087, -0.081, 12.822]], "sites_fractional": [["Ba", 0.2848, 0.3302, 0.7974], ["Ba", 0.2418, 0.2011, 0.0649], ["O", 0.95, 0.9973, 0.1036], ["Al", 0.8555, 0.2868, 0.3366], ["Al", 0.45, 0.1313, 0.917], ["O", 0.8255, 0.341, 0.6163], ["Ba", 0.1441, 0.0482, 0.746], ["Al", 0.0575, 0.36, 0.2735], ["O", 0.4099, 0.0565, 0.4733], ["O", 0.9628, 0.7623, 0.7586], ["Ba", 0.7746, 0.1476, 0.7787], ["O", 0.9391, 0.0022, 0.6192], ["Ba", 0.0957, 0.7008, 0.2937], ["Al", 0.2891, 0.929, 0.2437], ["O", 0.5306, 0.1765, 0.1835], ["O", 0.027, 0.5592, 0.6424], ["O", 0.9082, 0.723, 0.3959], ["Ba", 0.8177, 0.8319, 0.1791], ["O", 0.2069, 0.0205, 0.1794], ["O", 0.5614, 0.1129, 0.8274], ["Al", 0.0501, 0.649, 0.7553], ["Ba", 0.4721, 0.0174, 0.6685], ["Ba", 0.3742, 0.6742, 0.8201], ["O", 0.32, 0.5819, 0.1414], ["O", 0.8373, 0.8457, 0.9505], ["O", 0.2537, 0.4022, 0.9985], ["O", 0.1728, 0.1057, 0.4389], ["O", 0.4314, 0.9827, 0.2477], ["Al", 0.5156, 0.0383, 0.1428], ["O", 0.6474, 0.3669, 0.094], ["Ba", 0.6094, 0.3951, 0.8746], ["O", 0.4663, 0.6445, 0.3795], ["Al", 0.8902, 0.9846, 0.9817], ["O", 0.2342, 0.9371, 0.591], ["Al", 0.768, 0.7524, 0.4376], ["Ba", 0.3021, 0.4984, 0.3368], ["Ba", 0.7904, 0.2236, 0.0722], ["Ba", 0.6607, 0.7161, 0.6953], ["O", 0.4178, 0.3776, 0.1693], ["Al", 0.1758, 0.5758, 0.6023], ["O", 0.3128, 0.1309, 0.859], ["O", 0.7855, 0.8285, 0.5532], ["Ba", 0.8455, 0.641, 0.9705], ["Ba", 0.9583, 0.3871, 0.7692], ["Al", 0.3664, 0.4652, 0.0706], ["Ba", 0.3538, 0.1923, 0.3323], ["O", 0.0193, 0.571, 0.8635], ["O", 0.2764, 0.4761, 0.6232], ["O", 0.4517, 0.0369, 0.019], ["O", 0.6913, 0.6262, 0.4726], ["O", 0.636, 0.959, 0.1439], ["O", 0.2426, 0.897, 0.3735], ["O", 0.6953, 0.8293, 0.3501], ["O", 0.8243, 0.1531, 0.3687], ["O", 0.0918, 0.4966, 0.2576], ["O", 0.4784, 0.5186, 0.9915], ["Ba", 0.1233, 0.8724, 0.0318], ["Al", 0.8948, 0.8697, 0.819], ["O", 0.0987, 0.24, 0.7263], ["O", 0.2863, 0.8035, 0.1738], ["Ba", 0.3568, 0.772, 0.5349], ["O", 0.1725, 0.2766, 0.2497], ["O", 0.9906, 0.9728, 0.8738], ["O", 0.4863, 0.6048, 0.6043], ["Ba", 0.6405, 0.4912, 0.2434], ["Ba", 0.0015, 0.1941, 0.5454], ["Ba", 0.0297, 0.8249, 0.5561], ["O", 0.7734, 0.9094, 0.7524], ["Ba", 0.5215, 0.7825, 0.2346], ["Ba", 0.6431, 0.0261, 0.3828], ["O", 0.234, 0.7048, 0.9743], ["O", 0.8046, 0.3197, 0.8942], ["O", 0.7814, 0.0643, 0.9508], ["O", 0.6654, 0.6524, 0.1118], ["O", 0.641, 0.6452, 0.8862], ["O", 0.6892, 0.0458, 0.589], ["O", 0.749, 0.3755, 0.3684], ["Al", 0.2631, 0.0034, 0.4725], ["Al", 0.5187, 0.2925, 0.1075], ["O", 0.1907, 0.6313, 0.4784], ["O", 0.1925, 0.6818, 0.7018], ["Ba", 0.8938, 0.5068, 0.4818], ["O", 0.9934, 0.7209, 0.1158], ["Al", 0.5441, 0.5847, 0.4752], ["O", 0.4624, 0.2587, 0.9835], ["Al", 0.7939, 0.9537, 0.6194], ["Al", 0.4274, 0.4672, 0.6059], ["Ba", 0.1031, 0.5403, 0.0478], ["Al", 0.3281, 0.7091, 0.0772], ["O", 0.4828, 0.824, 0.7239], ["O", 0.4685, 0.7403, 0.027], ["O", 0.4831, 0.3812, 0.695], ["O", 0.4894, 0.4442, 0.4758], ["Al", 0.5677, 0.6372, 0.0073], ["Ba", 0.6478, 0.2904, 0.5389], ["O", 0.9886, 0.3374, 0.3988], ["Ba", 0.0324, 0.0928, 0.2759], ["Ba", 0.6113, 0.9136, 0.9295], ["O", 0.9314, 0.2992, 0.2121]]}, "run_times": ["r²SCAN and HSE06 on the channel's crystal in our DFT code (8 atoms): 279 s on 16 vCPUs (AMD EPYC).", "melt and quench of the insulator on the channel with PET-MAD, 10 runs (243 atoms): 943 to 1,547 s each on 16 vCPUs (AMD EPYC).", "r²SCAN relaxation of the stack in our DFT code, 10 runs (243 atoms): 413 to 947 s each on 16 vCPUs (AMD EPYC, Intel Xeon).", "melt, quench and vibrations of the glass with PET-MAD, on its energy's gradient, 6 runs (99 atoms): 3,302 to 3,413 s each on 4 vCPUs (AMD EPYC).", "r²SCAN relaxation of the glass in our DFT code, 6 runs (99 atoms): 122 to 548 s each on 16 vCPUs (AMD EPYC).", "levels of the glass in our DFT code, once with HSE06 and twice with dielectric-dependent PBE0, 6 runs (99 atoms): 200 to 406 s each on 16 vCPUs (AMD EPYC)."]}